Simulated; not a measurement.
{"material": "amorphous Si₅₃B₃₈Zn₉ oxide", "family": "silicate glasses and oxynitrides", "design": {"base": "Si", "second": "B", "second_percent": 38, "third": "Zn", "third_percent": 9, "fourth": null, "fourth_percent": 0, "nitrogen": 0}, "nominal_atomic_percent": {"B": 13.97, "O": 63.24, "Si": 19.49, "Zn": 3.31}, "method": "One cell of this glass, which learned potentials quenched from the melt and DFT then relaxed. One cell's values scatter about the glass's. Springs kept the hot anions from pairing. So fast a quench leaves more disorder than a real glass has, and the composition may really crystallise or unmix. VASP then calculated the cells in r²SCAN+rVV10 at one k-point, without spin. A cell counts as relaxed if no force is over 0.15 eV/Å. A learned potential proposes how the ions follow a strain or a field, and directions in which it slides are pinned. That can leave one cell's modulus a fifth too high. The moduli are Voigt's averages, an upper bound. Neighbours are counted within 1.32 times the cation's usual distance to its three nearest anions, and their means are over the cations. The mean bond length averages each kind of bond's median. The formation energy is from the elements' crystals and molecules, whose runs had their own cutoff and k-meshes, with no correction. The electrons' responses are plain r²SCAN's. The spectrum is of independent electrons on a finer mesh, with the empty bands raised by HSE06's shift. Tauc's line is fitted where α is 30,000 to 200,000 per cm, and no gap is given where it ends well below the cells' lowest transitions. The index is at 633 nm, from ε∞ in a finite field, with that spectrum's dispersion.", "check_against_measurements": {"summary": "Against measurements on dense films and bulk glasses of oxides and oxynitrides, this method's mean error, and its root-mean-square error in a change, were: density 1% low and 5% (45 cases); Young's modulus 18% low and 21% (29 cases); index 1% high and 3% (34 cases); dielectric constant κ 3% low and 37% (76 cases); Tauc gap 13% low and 23% (31 cases, and 1 with no value). Over amorphous materials of all sorts, they were 1% high and 2% for 50 bond lengths, and 1% high and 13% for 53 coordination numbers. No formation energy or thermal conductivity was compared.", "properties": {"density": {"bar": "met", "least_change_taken_as_resolved": "12%"}, "Young's modulus": {"bar": "missed, with an error in a change of 21% (23% among films), against a bar of 11% and 64% for predicting no change", "least_change_taken_as_resolved": "26%"}, "refractive index": {"bar": "missed, with an error in a change of 4.1% among films, against a bar of 3.5% and 19% for predicting no change", "least_change_taken_as_resolved": "7%"}, "dielectric constant κ": {"bar": "missed, with an error in a change of 37% (45% among films), against a bar of 15% and 90% for predicting no change", "least_change_taken_as_resolved": "57%"}, "Tauc gap": {"bar": "missed, with an error in a change of 23%, against a bar of 9% and 39% for predicting no change", "least_change_taken_as_resolved": "26%"}, "mean bond length": {"bar": "missed, with an error in a change of 2.7% among films, against a bar of 2% and 22% for predicting no change", "least_change_taken_as_resolved": "4%"}, "mean coordination number": {"bar": "missed, with an error in a change of 13% (15% among films), against a bar of 10% and 69% for predicting no change", "least_change_taken_as_resolved": "17%"}}}, "atoms_in_the_cell": {"B": 14, "O": 64, "Si": 20, "Zn": 3}, "density_g_per_cm3": 2.394, "youngs_modulus_gpa": 48.006, "mean_coordination": 3.622, "mean_bond_length_angstrom": 1.573, "formation_energy_ev_per_atom": -2.713, "static_dielectric_constant": 4.44, "refractive_index": 1.51, "tauc_gap_ev": 6.879, "bulk_modulus_gpa": 40.222, "shear_modulus_gpa": 18.448, "electronic_dielectric_constant": 2.254, "hse06_gap_between_levels_at_gamma_ev": 6.13, "failures": [], "structure_from_the_learned_potential": {"cubic_cell_side_angstrom": 11.014, "positions_angstrom": {"B": [[4.075, 5.738, 9.805], [6.056, 4.126, 10.553], [0.497, 2.125, 9.284], [1.703, 6.351, 10.356], [8.091, 5.055, 5.813], [1.516, 10.513, 4.865], [7.01, 3.107, 6.541], [10.336, 2.35, 1.428], [10.808, 4.666, 1.726], [1.223, 10.943, 9.92], [2.735, 2.971, 3.972], [8.813, 8.114, 6.914], [3.766, 4.409, 5.643], [7.179, 7.973, 2.246]], "O": [[5.138, 5.101, 10.361], [2.534, 2.781, 2.654], [10.007, 8.365, 10.129], [10.166, 8.147, 6.522], [9.431, 5.133, 5.593], [9.357, 1.485, 3.981], [9.496, 5.029, 1.547], [6.191, 7.146, 1.86], [8.082, 8.448, 5.778], [0.359, 3.464, 6.357], [1.723, 10.467, 8.738], [3.45, 4.101, 4.325], [7.273, 5.78, 4.995], [2.959, 4.023, 6.664], [9.633, 10.134, 2.322], [0.21, 3.416, 1.291], [3.649, 8.26, 6.775], [4.999, 6.95, 4.18], [7.182, 0.147, 4.57], [8.082, 1.583, 9.087], [10.626, 5.397, 7.946], [6.257, 2.359, 7.408], [0.061, 8.114, 1.428], [2.597, 9.688, 4.706], [7.325, 2.639, 5.281], [8.35, 7.975, 8.165], [0.767, 10.112, 10.876], [5.33, 10.82, 2.692], [9.419, 10.357, 8.543], [7.046, 8.911, 3.246], [0.46, 5.771, 10.409], [1.714, 7.713, 10.414], [7.554, 4.322, 6.872], [1.103, 10.85, 6.133], [2.201, 2.179, 4.955], [3.059, 10.918, 1.29], [9.313, 4.348, 10.009], [5.787, 0.385, 9.217], [5.928, 7.156, 6.768], [9.842, 10.269, 4.767], [0.738, 3.452, 9.396], [3.803, 5.992, 1.962], [10.562, 1.665, 8.416], [8.769, 0.986, 6.594], [2.067, 1.787, 7.576], [7.113, 4.359, 0.395], [5.368, 8.878, 8.734], [9.055, 2.529, 0.977], [5.915, 2.901, 9.965], [5.206, 9.624, 5.077], [10.026, 7.895, 3.767], [4.048, 8.594, 2.289], [10.848, 1.238, 2.02], [0.881, 5.927, 5.576], [0.898, 10.99, 3.724], [4.93, 4.995, 5.919], [8.414, 7.846, 1.658], [3.61, 10.816, 6.843], [2.813, 5.555, 10.341], [0.738, 5.395, 2.378], [4.193, 6.55, 8.729], [5.177, 9.788, 0.231], [7.509, 9.508, 10.125], [1.125, 1.279, 10.164]], "Si": [[9.744, 8.545, 2.223], [5.779, 6.279, 5.415], [4.804, 7.706, 7.791], [4.337, 10.058, 1.613], [3.799, 9.559, 5.817], [9.561, 8.768, 5.111], [10.864, 5.021, 6.385], [2.132, 0.184, 7.357], [0.401, 8.544, 10.911], [8.816, 9.056, 9.294], [6.175, 10.132, 3.885], [10.26, 0.227, 3.389], [8.687, 4.063, 0.469], [8.192, 1.268, 5.099], [10.759, 4.725, 9.401], [6.485, 1.81, 8.926], [4.699, 7.129, 2.563], [5.94, 9.9, 9.846], [1.849, 2.874, 6.407], [9.193, 0.887, 8.136]], "Zn": [[2.606, 4.65, 2.084], [1.831, 1.019, 2.056], [0.301, 6.382, 3.911]]}}, "structure_relaxed_by_dft": {"cubic_cell_side_angstrom": 11.026, "positions_angstrom": {"B": [[4.084, 5.745, 9.813], [6.07, 4.135, 10.575], [0.478, 2.127, 9.282], [1.7, 6.365, 10.372], [8.114, 5.069, 5.815], [1.508, 10.523, 4.879], [7.017, 3.109, 6.544], [10.356, 2.362, 1.429], [10.837, 4.684, 1.731], [1.221, 10.97, 9.954], [2.741, 2.949, 3.994], [8.839, 8.123, 6.933], [3.783, 4.409, 5.654], [7.185, 7.974, 2.251]], "O": [[5.132, 5.088, 10.368], [2.545, 2.749, 2.674], [10.014, 8.406, 10.159], [10.194, 8.148, 6.518], [9.458, 5.149, 5.598], [9.368, 1.489, 3.984], [9.522, 5.05, 1.546], [6.188, 7.161, 1.853], [8.093, 8.485, 5.805], [0.377, 3.491, 6.365], [1.719, 10.486, 8.768], [3.443, 4.098, 4.339], [7.293, 5.802, 5.003], [2.984, 4.015, 6.685], [9.636, 10.149, 2.323], [0.227, 3.426, 1.312], [3.649, 8.257, 6.77], [5.009, 6.964, 4.177], [7.196, 0.138, 4.561], [8.093, 1.578, 9.079], [10.641, 5.431, 7.945], [6.261, 2.371, 7.419], [0.061, 8.126, 1.444], [2.594, 9.702, 4.719], [7.315, 2.633, 5.279], [8.385, 7.954, 8.184], [0.772, 10.136, 10.916], [5.348, 10.797, 2.681], [9.396, 10.35, 8.518], [7.062, 8.897, 3.272], [0.456, 5.778, 10.421], [1.702, 7.731, 10.438], [7.58, 4.32, 6.863], [1.093, 10.853, 6.151], [2.222, 2.161, 4.991], [3.062, 10.924, 1.299], [9.316, 4.374, 10.017], [5.792, 0.387, 9.23], [5.935, 7.173, 6.764], [9.856, 10.278, 4.767], [0.704, 3.46, 9.361], [3.807, 5.977, 1.974], [10.573, 1.638, 8.41], [8.778, 0.986, 6.583], [2.056, 1.779, 7.597], [7.124, 4.384, 0.407], [5.361, 8.898, 8.726], [9.077, 2.555, 0.972], [5.957, 2.908, 9.982], [5.208, 9.643, 5.084], [10.023, 7.903, 3.773], [4.039, 8.591, 2.284], [10.859, 1.244, 2.025], [0.905, 5.955, 5.579], [0.893, 11.008, 3.737], [4.95, 5.002, 5.912], [8.422, 7.86, 1.654], [3.602, 10.821, 6.856], [2.816, 5.584, 10.346], [0.757, 5.414, 2.388], [4.219, 6.549, 8.727], [5.173, 9.781, 0.221], [7.502, 9.505, 10.125], [1.099, 1.295, 10.184]], "Si": [[9.748, 8.557, 2.23], [5.793, 6.294, 5.41], [4.807, 7.712, 7.792], [4.339, 10.052, 1.605], [3.8, 9.567, 5.825], [9.569, 8.78, 5.12], [10.894, 5.051, 6.385], [2.121, 0.175, 7.376], [0.398, 8.57, 10.94], [8.816, 9.059, 9.304], [6.188, 10.128, 3.889], [10.271, 0.232, 3.388], [8.697, 4.092, 0.47], [8.193, 1.271, 5.094], [10.76, 4.749, 9.399], [6.493, 1.814, 8.935], [4.698, 7.128, 2.561], [5.936, 9.909, 9.848], [1.858, 2.874, 6.433], [9.198, 0.877, 8.126]], "Zn": [[2.612, 4.632, 2.136], [1.825, 1.002, 2.062], [0.322, 6.419, 3.91]]}}, "run_times": ["melt and quench on the learned potential PET-MAD-S 1.6 (with VASP's single points, to correct its pressure), 6 runs (98 to 103 atoms): 3,967 to 7,510 s each on 4 vCPUs (AMD EPYC, Intel Xeon).", "r²SCAN+rVV10 relaxation in VASP, 6 runs (98 to 103 atoms): 442 to 1,000 s each on 16 vCPUs (AMD EPYC, Intel Xeon).", "r²SCAN response to a field in VASP, 4 runs (98 to 101 atoms): 988 to 1,672 s each on 16 vCPUs (AMD EPYC).", "r²SCAN response to a field in VASP (again, by damped steps, as the Born charges had missed their sum rule), 2 runs (100 to 101 atoms): 1,908 to 4,777 s each on 16 vCPUs (AMD EPYC).", "r²SCAN+rVV10 force constants in VASP, 4 runs (98 to 101 atoms): 846 to 1,333 s each on 16 vCPUs (AMD EPYC, Intel Xeon).", "r²SCAN+rVV10 elastic constants in VASP, 6 runs (98 to 103 atoms): 1,621 to 2,292 s each on 16 vCPUs (AMD EPYC, Intel Xeon).", "HSE06 levels in VASP, 4 runs (98 to 101 atoms): 115 to 269 s each on 16 vCPUs (AMD EPYC, Intel Xeon).", "r²SCAN optical spectrum in VASP, 4 runs (98 to 101 atoms): 362 to 707 s each on 16 vCPUs (AMD EPYC, Intel Xeon)."]}